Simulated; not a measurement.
{"formula": "BaMg6Sn2", "space_group": "P4/mmm", "property": "optical response and colour of a metal", "method": {"name": "r²SCAN", "program": "dft", "known_error": "In our tests on 21 metals, its reflectance near 633 nm missed the measured one by 4 percentage points in the median, but by 19 to 28 in copper, TiN and AuAl₂, and in an earlier test by 38 in VN."}, "notes": ["The spectrum is that of independent particles, without local fields or spin–orbit coupling. The free electrons' damping isn't calculated, but taken as 0.1 eV. The transitions between bands are smeared by 0.1 eV, and their lifetimes, which would smooth peaks and dips, are left out.", "A reflectance is a flat surface's at normal incidence, and the colour is that of its mirror reflection in daylight. They and ε are means over polarisations. The film is free-standing and has that mean ε, and the sunlight is AM1.5G. The sphere is far smaller than the wavelength, and a value for a range is a mean over photon energy. The dip is the lowest clear local minimum from 390 to 750 nm, and its place is only rough.", "The lowest plasmon is taken as the first energy at which ε₁ rises through zero with an ε₂ under 2, or under 5 if that zero is sharp. The strongest peak of energy loss can lie far higher. Over 8 eV ε₁ often grazes zero, so the plasmon can be many eV wide, and another zero could have counted. Its energy hasn't been tested against measurement."], "values": {"unscreened_plasma_energy_of_free_electrons_eV": 4.35, "least_unscreened_plasma_energy_over_polarisations_eV": 4.1, "polarisation_of_plasmon_and_onset": "along c", "lowest_plasmon_eV": 11.1, "interband_onset_eV": null, "reflectance_percent": {"450 nm": 65, "550 nm": 68, "633 nm": 69, "650 nm": 69}, "permittivity_at_633_nm": {"ε1": -13, "ε2": 26}, "dip_in_reflectance": {"wavelength_nm": 440, "reflectance_percent": 64}, "interband_ε2": {"0.5 eV": 36, "0.75 eV": 39, "1 eV": 35, "1.25 eV": 34, "1.5 eV": 34, "2 eV": 25, "3 eV": 11, "5 eV": 2.5}, "plasmonic_quality_−ε1/ε2_at_633_nm": 0.5, "colour_CIELAB": {"L*": 86, "a*": -1, "b*": 2, "C*": 2}, "sunlight_absorbed_by_an_opaque_piece_percent": 34, "daylight_through_a_10_nm_film_percent": 19, "width_of_hyperbolic_range_eV": 0.0, "absorption_of_a_small_sphere_in_water_um2_per_um3": {"400 to 700 nm": 13, "700 to 1350 nm": 3.7}, "mean_interband_ε2_from_800_to_2500_nm": 35}, "structure": {"cell": {"a": 4.76, "c": 10.583}, "sites": [["Ba", "1a", 0, 0, 0], ["Mg", "1b", 0, 0, 0.5], ["Mg", "1d", 0.5, 0.5, 0.5], ["Mg", "4i", 0, 0.5, 0.302], ["Sn", "2h", 0.5, 0.5, 0.1435]], "relaxed_in": "r²SCAN", "starting_structure": "a calculated one from the Alexandria database"}, "ground_state": {"method": "r²SCAN", "program": "dft", "energy_above_hull_meV_per_atom": 28, "magnetic_order": "none"}, "notes_on_the_results": {"notes": ["The free electrons' plasma energy is 4.35 eV (4.1 across c and 4.8 along c). The plasmon is given for light polarised along c, where the crystal conducts best. With the transitions between bands, the lowest plasmon lies at 11.10 eV, where that polarisation's ε₁ rises through zero and ε₂, with the free electrons' part, is 0.19.", "For light polarised along c, the ε₂ of the transitions between bands is already over 1 at 0.3 eV, the lowest energy that is looked at, so no onset is given. A clear window, in which it stays under 1 just above the plasmon, is looked for only where the plasmon lies under 5 eV.", "At 633 nm, depending on the polarisation, it reflects 66% across c and 75% along c, a contrast of 8 points by the unrounded values.", "The absorption of a small sphere of it in water has no strong, clear peak between 0.5 and 5 eV, but rises to 233 μm² per μm³ by 5 eV. The sphere's plasmon needs ε₁ near −3.5 and a small ε₂.", "From 0.81 eV to 1.70 eV, ε₁ is negative for one polarisation and positive for another. But to count as hyperbolic it has to be larger in size than ε₂ in both, and no such range is 0.05 eV wide. Within that stretch it comes nearest at 1.44 eV, where ε is 13 + 29i across c and −21 + 42i along c."]}, "run_times": {"this_property": ["r²SCAN single point with independent-particle optics (9 atoms, 256 k-points, 128-point k-mesh for the optics, 122 bands, k·p interpolation between the k-points): 88 s on 4 vCPUs (AMD EPYC)."]}}